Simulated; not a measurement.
{"formula": "La2MgO2Se2", "space_group": "P-4m2", "property": "refractive index and optical absorption", "method": {"name": "r²SCAN by independent particles, moved to HSE06's gap, without excitons, local fields, phonons or spin–orbit coupling", "program": "dft", "known_error": "In our tests on 54 crystals with direct gaps over 1.2 eV, it missed the refractive index measured below the gap by 3% on average, while Abbe numbers were about a quarter too high, and absorption near the edge was often only half the measured."}, "notes": ["r²SCAN misplaces the f levels of La, so the transitions from or to them are unreliable.", "The onsets share the error of HSE06's gap. In our tests on 150 semiconductors to which it gave 1 to 4 eV, HSE06 missed the measured gap by 0.3 eV on average, and was up to about 1 eV too narrow in ionic ones.", "Coordinates of k are in the reciprocal axes of the conventional cell.", "The remaining notes are on the crystal's structure and ground state.", "The gap in r²SCAN is typically 20 to 30% too narrow, by our tests."], "caution": "Some of these results are doubtful; see the notes after them.", "structure": {"cell": {"a": 4.05, "c": 9.329}, "sites": [["La", "2g", 0, 0.5, 0.3676], ["Mg", "1a", 0, 0, 0], ["O", "1c", 0.5, 0.5, 0.5], ["O", "1d", 0, 0, 0.5], ["Se", "2g", 0, 0.5, 0.825]], "relaxed_in": "r²SCAN", "starting_structure": "a calculated one, made by putting other elements into a structure from the Materials Project or the Crystallography Open Database and relaxing it with the learned potential PET-OMat"}, "values": {"refractive_index_at_long_wavelengths": 2.26, "electronic_permittivity": 5.09, "refractive_index_at_589_nm": 2.35, "refractive_index_at_589_nm_by_polarisation": {"across c": 2.38, "along c": 2.3}, "birefringence_at_long_wavelengths": 0.062, "birefringence_at_589_nm": 0.074, "abbe_number": 18, "onset_of_direct_absorption_at_1_per_μm_eV": 4.15, "onset_above_band_gap_eV": 0.5, "onset_of_direct_absorption_at_10_per_μm_eV": 4.38, "direct_absorption_at_589_nm_per_μm": 0, "efficiency_of_an_ideal_solar_cell_0.5_μm_thick_by_direct_absorption_percent": 0.1}, "ground_state": {"method": "r²SCAN", "program": "dft", "energy_above_hull_meV_per_atom": 53, "magnetic_order": "none"}, "notes_on_the_results": {"notes": ["Every transition is moved up by 0.45 eV, which makes the least direct gap 3.65 eV, as in HSE06. That is also its band gap.", "The transition across r²SCAN's least direct gap, at a point near k = (0, 0, 0.11), is weak: its Kane energy 2|p|²/m is 0.08 eV, as a mean over polarisations (0.12 across c and 0.00 along c). That is summed over the 2 transitions within about 0.03 eV of the lowest. The first transition at that point whose mean Kane energy is 1 eV or more lies 0.72 eV higher.", "Direct absorption that is under 1 per μm, but can still matter in a thick piece, begins at the least direct gap of 3.65 eV.", "The polarisations' onsets lie close together: their spread, from where one reaches 1 per μm to where all do, is 0.04 eV.", "Up to 11 eV, the mean ε₂, smoothed, has peaks of 10 at 5.2 eV, 6.6 at 6.1 eV and 7.1 at 7.7 eV.", "Spin–orbit coupling, which is left out, narrows the band gap by 0.09 eV, and may move the onsets by as much."]}, "run_times": {"this_property": ["HSE06 single point with band energies (7 atoms, 36 k-points, bands at 4 k-points): 43 s on 16 vCPUs (AMD EPYC).", "r²SCAN single point with independent-particle optics, 2 runs (7 atoms, 100 k-points): 19 s (1 k-point for the optics, 38 empty bands) and 4.3 min (54 empty bands) on 4 vCPUs (Intel Xeon).", "Together these used 30 vCPU-minutes."]}}